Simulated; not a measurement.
{"formula": "K2SO4", "space_group": "Pnma", "property": "Seebeck coefficient against doping and temperature", "of": {"carriers": "holes"}, "method": {"name": "Boltzmann equation at a constant relaxation time, on HSE06's bands with spin–orbit coupling, as our own script fitted them to its levels and r²SCAN's", "program": "The DFT code and BoltzTraP2 26.3.1", "known_error": "In our only tests with gaps over 1 eV in r²SCAN, on three oxides and TiCoSb, whose gaps reach 2.2 eV, it fell short of all 14 measured coefficients, typically by a third. Our checks add no k-points between the lines that a note describes, so a value can occasionally be off by several times what they show, above all where many bands cross near an edge, as in a supercell."}, "notes": ["Each mass is that of one parabolic band with as many holes and the same conductivity or Seebeck coefficient.", "The values without an axis are for grains of all orientations side by side.", "While one sign of carrier conducts, the coefficient depends on how the relaxation time changes with energy, and not on its length. The second set of values has scattering in proportion to the density of states, which in doped crystals missed measurements by more, nearly always falling short, and sometimes had the wrong sign.", "Doping only moves the Fermi level in the static crystal's bands, which is crude at 10²¹ per cm³. Phonon drag and polarons are left out, and whether the crystal can be so doped or so heated isn't calculated.", "The remaining notes are on the crystal's structure and ground state.", "The gap in r²SCAN is typically 20 to 30% too narrow, by our tests."], "caution": "Some of these results are doubtful; see the notes after them.", "structure": {"cell": {"a": 7.459, "b": 5.74, "c": 10.038}, "sites": [["K", "4c", 0.0115, 0.25, 0.2013], ["K", "4c", 0.3295, 0.25, 0.9105], ["S", "4c", 0.2672, 0.25, 0.58], ["O", "4c", 0.2013, 0.25, 0.4399], ["O", "4c", 0.4652, 0.25, 0.5834], ["O", "8d", 0.1976, 0.0388, 0.6482]], "relaxed_in": "r²SCAN", "starting_structure": "a measured one from the Crystallography Open Database"}, "values": {"net_doping_per_cm3": [1e+18, 1e+19, 1e+20, 1e+21], "seebeck_coefficient_microvolt_per_K": {"300 K": [742, 544, 349, 175], "600 K": [844, 646, 448, 254], "900 K": [884, 686, 488, 290]}, "seebeck_coefficient_with_scattering_by_density_of_states_microvolt_per_K": {"300 K": [651, 453, 257, 78], "600 K": [765, 567, 369, 177], "900 K": [826, 628, 429, 234]}, "seebeck_coefficient_by_axis_microvolt_per_K": {"a": {"300 K": [774, 576, 380, 202], "600 K": [849, 650, 452, 255], "900 K": [877, 678, 480, 281]}, "b": {"300 K": [714, 516, 320, 148], "600 K": [842, 644, 446, 256], "900 K": [894, 695, 497, 301]}, "c": {"300 K": [739, 541, 345, 165], "600 K": [839, 640, 443, 249], "900 K": [885, 687, 489, 292]}}, "conductivity_over_relaxation_time_1e18_per_ohm_m_s": {"300 K": [0.0034, 0.034, 0.33, 2.8], "600 K": [0.0018, 0.018, 0.18, 1.7], "900 K": [0.0012, 0.012, 0.12, 1.2]}, "conductivity_over_relaxation_time_by_axis_1e18_per_ohm_m_s": {"a": {"300 K": [0.0038, 0.038, 0.38, 3.5], "600 K": [0.0024, 0.024, 0.24, 2.2], "900 K": [0.0016, 0.016, 0.16, 1.5]}, "b": {"300 K": [0.0039, 0.039, 0.38, 2.8], "600 K": [0.0018, 0.018, 0.18, 1.6], "900 K": [0.0012, 0.012, 0.12, 1.2]}, "c": {"300 K": [0.0025, 0.025, 0.24, 2.0], "600 K": [0.0013, 0.013, 0.12, 1.2], "900 K": [0.00084, 0.0084, 0.084, 0.8]}}, "fermi_level_below_the_valence_band_top_eV": {"300 K": [-0.16, -0.1, -0.04, 0.03], "600 K": [-0.4, -0.28, -0.16, -0.04], "900 K": [-0.66, -0.48, -0.3, -0.12]}, "conductivity_mass_in_electron_masses": {"300 K": [8.2, 8.2, 8.4, 10], "600 K": [16, 16, 16, 17], "900 K": [23, 23, 23, 24]}, "seebeck_mass_in_electron_masses": {"300 K": [6.9, 6.9, 7.0, 7.7], "600 K": [7.6, 7.6, 7.6, 7.5], "900 K": [6.9, 6.9, 6.9, 6.8]}, "highest_power_factor_over_relaxation_time_1e10_W_per_m_K2_s": {"300 K": 8.5, "600 K": 11, "900 K": 9.9}, "doping_at_that_power_factor_per_cm3": {"300 K": 1e+21, "600 K": 1e+21, "900 K": 1e+21}, "seebeck_coefficient_at_that_power_factor_microvolt_per_K": {"300 K": 175, "600 K": 254, "900 K": 290}, "gap_of_these_bands_eV": 7.36}, "ground_state": {"method": "r²SCAN", "program": "dft", "energy_above_hull_meV_per_atom": 0, "magnetic_order": "none"}, "notes_on_the_results": {"notes": ["The holes are so heavy that they may hop rather than move in bands, which the calculation assumes.", "The bands are r²SCAN's, corrected by a fit to HSE06's own levels at 36 k-points. Near the edges the fit misses a point that is left out of it by about 1 meV, on average.", "The bands have a gap of 7.36 eV, against a gap of 6.29 eV in r²SCAN with spin–orbit coupling.", "Within 0.3 eV of their top, the valence bands have maxima at Γ (one valley), at the zone-boundary point k = (0, 0, 0.5) (one valley, 0.05 eV lower), at the zone-boundary point k = (0, 0.5, 0.5) (one valley, shared by 2 bands, 0.05 eV lower), at the zone-boundary point k = (0.5, 0, 0) (one valley, 0.09 eV lower) and further off at other points. Here k is in the reciprocal axes of the conventional cell. Valleys with a barrier of under 15 meV between them count as one. Where two bands cross, the interpolation can make the crossing look like a valley.", "The sums count the calculated bands' states within 1.2 eV of the band edges, with BoltzTraP2's limit on the Fermi function's argument (fd._FD_XMAX) set to 60. For the second set, our script finds the mean squared velocity at each energy in bins of 0.005 meV, on up to eight randomly shifted k-meshes.", "BoltzTraP2 interpolated the bands from 219 k-points that symmetry leaves distinct, and misses further points near the edges by about 1 meV. The crystal's lattice planes lie up to 10.0 Å apart, so each k-point near a band edge was put on a line of 12 across the zone, at right angles to those planes. As a check, the sums were repeated with lines of half as many, and with a Fourier series that is smoother from one line to the next, each time with other random shifts. That changes the given tables of Seebeck coefficients and conductivities by 5% or less, with a coefficient's size taken as at least 86 μV/K and at most 500.", "The highest power factor is sought among the dopings of 10¹⁷ to 10²¹ per cm³ that give the coefficient the carriers' own sign, and leave the Fermi level within 0.5 eV of the gap. At 300, 600 and 900 K it is still rising at one of those limits.", "The remaining notes are on the crystal's structure and ground state.", "Learned potentials relaxed some other structures of this formula and put them higher, and DFT didn't calculate them, so one may still be lower."]}, "run_times": {"this_property": ["r²SCAN+SOC single point with band energies, 4 runs (28 atoms, 24 k-points): from 15 s (bands at 6 k-points) to 70 s (bands at 52 k-points) on 16 vCPUs, summing to 2.6 min.", "Gaussian-process model of a hybrid's correction to the bands, 3 runs: 1 to 2 s each on 4 vCPUs (Intel Xeon), summing to 5 s.", "HSE06+SOC single point with band energies, 4 runs (28 atoms, 12 k-points, light settings): from 50 s (bands at 6 k-points) to 67 s (bands at 9 k-points) on 32 vCPUs (AMD EPYC), summing to 4.1 min.", "r²SCAN+SOC single point with band energies, 2 runs (28 atoms, 24 k-points, bands at 72 k-points): 70 s to 3.2 min each on 16 vCPUs (Intel Xeon).", "BoltzTraP2, band interpolation and Boltzmann transport, 3 runs (28 atoms, 14 bands): from 16 s (219 irreducible k-points) to 20 s (151 irreducible k-points) on 4 vCPUs (Intel Xeon), summing to 54 s.", "BoltzTraP2, band interpolation and search for valleys (28 atoms, 14 bands, 81 irreducible k-points): 3 s on 4 vCPUs (Intel Xeon).", "Together these used 4.1 vCPU-hours."]}}